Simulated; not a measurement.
{"molecule": "WCl5(OMe2)", "what": "How pentachloro(dimethyl ether)tungsten ionises, takes up an electron and breaks into ions, in the gas", "formula": "C2H6Cl5OW", "ligands": {"OMe2": "dimethyl ether"}, "about": "Each species is calculated as one molecule in vacuum, in its lowest form found. Molecules are chosen to fill series, and some have never been made.", "series": ["The ions of MCl5(OMe2), in the gas", "The ions of WCl5L (L neutral), in the gas", "Ions by the loss of Cl from MCl5(OMe2), in the gas", "Ions by the loss of Cl from WCl5L (L neutral), in the gas", "Ions by the loss of OMe2 from MCl5(OMe2), in the gas", "Ions by the loss of L from WCl5L (L neutral), in the gas"], "method": {"program": "PySCF 2.15.1, with density fitting. Our own code converges most of its orbitals, by direct minimisation, moves the atoms, and does some of its sums in a faster order.", "structures": "Relaxed in ωB97X-D3(BJ) and def2-TZVP (def2-SVP on C and H past 12 atoms), with core potentials beyond Kr, and with diffuse s and p functions for an anion. Differences of its forces gave the harmonic vibrations. Hirshfeld's charges and spins rest on spherical, spin-restricted Hartree–Fock atoms in their ground configurations, with fractional fillings.", "search": "A neutral's shapes, conformers and spins were searched with the learned potential OrbMol-v2, and then with DFT. Each ion was relaxed in its likely spins, first in def2-SVP, from the neutral's structure, from forms that the potential proposed and, with up to 8 atoms, from stretched and bent ones. It's the lowest form that any start reached, even if its bonds changed. Other isomers weren't searched for, and may lie lower.", "energies": "Differences of single points on those structures, with all electrons and scalar relativity (X2C), in x2c-TZVPPall with diffuse s, p and d functions (on H, x2c-TZVPall with a diffuse s). Each electronic state is the lowest found in ωB97X-D3(BJ), and the other methods start from it. Open shells are unrestricted, and so is a singlet where that was found to lower it. The main method is ωB97M-V, whose VV10 term is added after convergence, and B2GP-PLYP is a double hybrid. Each species has the spin that is lowest in ωB97M-V, unless all three other functionals put another lower. PBE0, and r²SCAN more so, tend to spread a hole or an extra electron too widely, which makes such ions too stable. An anion counts only if it holds its electron, in ωB97M-V and at its own structure, since the energy of one that doesn't depends on the basis.", "shared_terms": "Every method's value includes the same spin–orbit shift, from two-component X2C with Boettger's screening, in a split-valence basis, with 30% exact and 70% non-collinear Slater exchange, whose spin part is scaled where a transition metal's spin would otherwise change. In tests that scaling itself lowered a state by up to 0.14 eV (2% of an ionisation energy), and which states had it isn't recorded. The shift can also miss much of a degenerate level's lowering, which matters most in small radicals of heavy metals. Adiabatic values and thresholds are for 0 K, with the same unscaled zero-point energies. Vertical ones have none. An affinity is positive where the anion lies below the neutral.", "neutrals_whose_search_was_refined_in_PBE0-D3(BJ)_in_dft": ["WCl5(OMe2)", "WCl5", "Me2O"]}, "checks_against_measurements": ["On 24 measured vertical ionisation energies of transition metals' compounds (d⁰ and d¹⁰ halides and oxides, metallocenes and two carbonyls), ωB97M-V is off by a mean of 0.22 eV (2.3%), which passes the limit of 5% that was set beforehand, as do its trends. It had no case like this one, so this counts as unchecked.", "On 23 measured adiabatic ionisation energies of transition metals' compounds (small oxides, carbonyls, Cp compounds and three monofluorides), ωB97M-V is off by a mean of 0.22 eV (2.9%), which passes the limit of 5% that was set beforehand, as do its trends. It had no case like this one, so this counts as unchecked.", "On 36 measured adiabatic electron affinities of transition metals' compounds (mostly oxides and carbonyls, with only two halides), ωB97M-V is off by a mean of 0.20 eV (9.8%), which passes the limit of 12% that was set beforehand, as do its trends. It had no case like this one, so this counts as unchecked.", "On 14 measured vertical detachment energies (two thirds of them of metal halides' closed-shell anions), ωB97M-V is off by a mean of 0.13 eV (2.7%), but that is too few to judge. It gave no value for 1 more. Its mean signed error is -2.0%, and its largest is 0.22 eV. Its differences between related molecules are 17% off, and 5 of the 5 that are clearly not zero have the right sign. The other methods' mean errors are PBE0-D3(BJ) 11.1% on 14, r²SCAN-D4 15.0% on 14, B2GP-PLYP-D3(BJ) 5.4% on 14, CCSD(T) 1.2% on 14.", "On 16 measured thresholds of dissociative ionisation (of halomethanes, three hydrides and three carbonyls), ωB97M-V is off by a mean of 0.25 eV (2.1%), which passes the limit of 3% that was set beforehand, as do its trends. It had no case like this one, so this counts as unchecked.", "Vertical affinities and the other thresholds have no check of their own."], "check_of_the_search": "120 of these molecules, of up to 25 atoms, were drawn at random and calculated again from other starts, with twice the search. Of 63 main-group ones, 59 kept their ionisation energies and adiabatic affinity within 0.05 eV (about 0.5% of an ionisation energy), and in 1 a value changed by over 0.2 eV or only one search found the ion. Of 57 with a transition metal, 54 kept their ionisation energies and adiabatic affinity within 0.05 eV (about 0.5% of an ionisation energy), and in none a value changed by over 0.2 eV or only one search found the ion.", "check_in_a_second_code": "Psi4 1.11 repeated ωB97M-V's single points for 56 small molecules drawn at random, from its own first guess and with no search for the electronic state. Of 99 adiabatic ionisation energies and affinities, 88 agree within 0.02 eV (about 0.2% of an ionisation energy, or 1% of an affinity), and 9 differ by over 0.1 eV. In 8 of those Psi4's total energies are the higher, as they would be if it stopped in a higher state. The median difference is 0.3 meV. ", "doubts": ["Some of these results are doubtful; see the notes after them."], "ionisation": {"vertical_ionisation_energy": {"eV": {"ωB97M-V": 8.47, "PBE0-D3(BJ)": 8.12, "r²SCAN-D4": 7.83, "B2GP-PLYP-D3(BJ)": 7.9}, "agreement": "They agree on its sign, and span 0.64 eV (8% of ωB97M-V's).", "of_which_eV": {"spin–orbit": 0.11}}, "adiabatic_ionisation_energy": {"eV": {"ωB97M-V": 8.27, "PBE0-D3(BJ)": 7.95, "r²SCAN-D4": 7.73, "B2GP-PLYP-D3(BJ)": 7.79}, "agreement": "They agree on its sign, and span 0.54 eV (7% of ωB97M-V's).", "of_which_eV": {"zero-point": 0.02, "spin–orbit": 0.1}}, "the_ion's_relaxation_from_the_neutral's_structure_in_ωB97M-V_eV": -0.22, "the_orbital_that_is_emptied_in_ωB97M-V": {"percent_on": {"W 5d": 62, "Cl 3p": 34}, "rms_radius_Å": 1.8, "without_that_electron_it_is_a": "singlet"}}, "attachment": {"vertical_electron_affinity": {"eV": {"ωB97M-V": 3.1, "PBE0-D3(BJ)": 2.84, "r²SCAN-D4": 2.64, "B2GP-PLYP-D3(BJ)": 2.79}, "agreement": "They agree on its sign, and span 0.46 eV (15% of ωB97M-V's).", "of_which_eV": {"spin–orbit": 0.06}}, "adiabatic_electron_affinity": {"eV": {"ωB97M-V": 3.38, "PBE0-D3(BJ)": 3.07, "r²SCAN-D4": 2.9, "B2GP-PLYP-D3(BJ)": 3.04}, "agreement": "They agree on its sign, and span 0.48 eV (14% of ωB97M-V's).", "of_which_eV": {"zero-point": 0.03, "spin–orbit": 0.05}}, "anion's_vertical_detachment_energy": {"eV": {"ωB97M-V": 3.59, "PBE0-D3(BJ)": 3.29, "r²SCAN-D4": 3.05, "B2GP-PLYP-D3(BJ)": 3.22}, "agreement": "They agree on its sign, and span 0.54 eV (15% of ωB97M-V's).", "of_which_eV": {"spin–orbit": 0.04}}, "the_ion's_relaxation_from_the_neutral's_structure_in_ωB97M-V_eV": -0.27, "the_extra_electron's_orbital_in_the_relaxed_anion_in_ωB97M-V": {"percent_on": {"W 5d": 67, "Cl 3p": 29}, "rms_radius_Å": 1.7, "without_that_electron_it_is_a": "doublet"}}, "breaking": {"a_threshold_is": "The least energy that an electron has to bring, for two parts at rest in their lowest forms. An ion can appear later than that, since no barrier or rate of breaking is calculated, and attachment happens only at the molecule's resonances, which aren't calculated either. A negative threshold means that the step gives out energy. To break a bond into neutrals or an ion pair, an electron usually has to excite the molecule first, which can take several eV more than the energy given. Only the breaks that are listed were calculated, and another, such as one within a ligand or the loss of H2 or HX, may need less.", "breaks": [{"parts": [{"species": "WCl4(OMe2)", "name": "tetrachloro(dimethyl ether)tungsten", "spins": {"WCl4(OMe2)": "triplet", "WCl4(OMe2)⁺": "doublet", "WCl4(OMe2)⁻": "quartet"}, "in_ωB97M-V_eV": {"adiabatic ionisation energy": 7.6, "adiabatic electron affinity": 2.05}}, {"species": "Cl", "name": "chlorine atom", "spins": {"Cl": "doublet", "Cl⁺": "triplet", "Cl⁻": "singlet"}, "in_ωB97M-V_eV": {"adiabatic ionisation energy": 12.99, "adiabatic electron affinity": 3.59}}], "thresholds": [{"bond dissociation energy at 0 K": "WCl5(OMe2) → WCl4(OMe2) + Cl", "eV": {"ωB97M-V": 2.61, "PBE0-D3(BJ)": 2.77, "r²SCAN-D4": 2.97, "B2GP-PLYP-D3(BJ)": 2.87}, "agreement": "They agree on its sign, and span 0.36 eV (14% of ωB97M-V's).", "of_which_eV": {"zero-point": -0.05, "spin–orbit": 0.0}}, {"dissociative ionisation": "e⁻ + WCl5(OMe2) → WCl4(OMe2)⁺ + Cl + 2 e⁻", "eV": {"ωB97M-V": 10.21, "PBE0-D3(BJ)": 10.16, "r²SCAN-D4": 10.19, "B2GP-PLYP-D3(BJ)": 10.17}, "agreement": "They agree on its sign, and span 0.05 eV (0% of ωB97M-V's).", "of_which_eV": {"zero-point": -0.03, "spin–orbit": 0.0}, "dissociation_energy_of_WCl5(OMe2)⁺_into_these_in_ωB97M-V_eV": 1.94}, {"dissociative ionisation": "e⁻ + WCl5(OMe2) → WCl4(OMe2) + Cl⁺ + 2 e⁻", "eV": {"ωB97M-V": 15.6, "PBE0-D3(BJ)": 15.75, "r²SCAN-D4": 16.0, "B2GP-PLYP-D3(BJ)": 15.76}, "agreement": "They agree on its sign, and span 0.40 eV (3% of ωB97M-V's).", "of_which_eV": {"zero-point": -0.05, "spin–orbit": 0.03}, "dissociation_energy_of_WCl5(OMe2)⁺_into_these_in_ωB97M-V_eV": 7.33}, {"dissociative attachment": "e⁻ + WCl5(OMe2) → WCl4(OMe2)⁻ + Cl", "eV": {"ωB97M-V": 0.56, "PBE0-D3(BJ)": 0.9, "r²SCAN-D4": 1.22, "B2GP-PLYP-D3(BJ)": 1.04}, "agreement": "They agree on its sign, and span 0.66 eV (118% of ωB97M-V's).", "of_which_eV": {"zero-point": -0.08, "spin–orbit": 0.0}, "dissociation_energy_of_WCl5(OMe2)⁻_into_these_in_ωB97M-V_eV": 3.94}, {"dissociative attachment": "e⁻ + WCl5(OMe2) → WCl4(OMe2) + Cl⁻", "eV": {"ωB97M-V": -0.98, "PBE0-D3(BJ)": -0.75, "r²SCAN-D4": -0.6, "B2GP-PLYP-D3(BJ)": -0.64}, "agreement": "They agree on its sign, and span 0.38 eV (39% of ωB97M-V's).", "of_which_eV": {"zero-point": -0.05, "spin–orbit": 0.04}, "dissociation_energy_of_WCl5(OMe2)⁻_into_these_in_ωB97M-V_eV": 2.41}, {"ion pair": "e⁻ + WCl5(OMe2) → WCl4(OMe2)⁺ + Cl⁻ + e⁻", "eV": {"ωB97M-V": 6.63, "PBE0-D3(BJ)": 6.64, "r²SCAN-D4": 6.62, "B2GP-PLYP-D3(BJ)": 6.66}, "agreement": "They agree on its sign, and span 0.04 eV (1% of ωB97M-V's).", "of_which_eV": {"zero-point": -0.03, "spin–orbit": 0.04}}]}, {"parts": [{"species": "WCl5", "name": "tungsten pentachloride", "spins": {"WCl5": "doublet", "WCl5⁺": "singlet", "WCl5⁻": "triplet"}, "in_ωB97M-V_eV": {"adiabatic ionisation energy": 8.82, "adiabatic electron affinity": 3.58}}, {"species": "Me2O", "name": "dimethyl ether", "spins": {"Me2O": "singlet", "Me2O⁺": "doublet"}, "in_ωB97M-V_eV": {"adiabatic ionisation energy": 9.73}, "notes": ["No form of Me2O⁻ was found that holds its electron and lies less than 1 eV above Me2O, in ωB97X-D3(BJ) and without zero-point energy."]}], "thresholds": [{"bond dissociation energy at 0 K": "WCl5(OMe2) → WCl5 + Me2O", "eV": {"ωB97M-V": 0.85, "PBE0-D3(BJ)": 0.76, "r²SCAN-D4": 0.79, "B2GP-PLYP-D3(BJ)": 0.9}, "agreement": "They agree on its sign, and span 0.14 eV (16% of ωB97M-V's).", "of_which_eV": {"zero-point": -0.08, "spin–orbit": -0.02}}, {"dissociative ionisation": "e⁻ + WCl5(OMe2) → WCl5⁺ + Me2O + 2 e⁻", "eV": {"ωB97M-V": 9.67, "PBE0-D3(BJ)": 9.31, "r²SCAN-D4": 9.12, "B2GP-PLYP-D3(BJ)": 9.31}, "agreement": "They agree on its sign, and span 0.55 eV (6% of ωB97M-V's).", "of_which_eV": {"zero-point": -0.06, "spin–orbit": 0.1}, "dissociation_energy_of_WCl5(OMe2)⁺_into_these_in_ωB97M-V_eV": 1.4}, {"dissociative ionisation": "e⁻ + WCl5(OMe2) → WCl5 + Me2O⁺ + 2 e⁻", "eV": {"ωB97M-V": 10.58, "PBE0-D3(BJ)": 10.35, "r²SCAN-D4": 10.25, "B2GP-PLYP-D3(BJ)": 10.72}, "agreement": "They agree on its sign, and span 0.47 eV (4% of ωB97M-V's).", "of_which_eV": {"zero-point": -0.19, "spin–orbit": -0.02}, "dissociation_energy_of_WCl5(OMe2)⁺_into_these_in_ωB97M-V_eV": 2.31}, {"dissociative attachment": "e⁻ + WCl5(OMe2) → WCl5⁻ + Me2O", "eV": {"ωB97M-V": -2.73, "PBE0-D3(BJ)": -2.54, "r²SCAN-D4": -2.33, "B2GP-PLYP-D3(BJ)": -2.37}, "agreement": "They agree on its sign, and span 0.40 eV (15% of ωB97M-V's).", "of_which_eV": {"zero-point": -0.1, "spin–orbit": 0.05}, "dissociation_energy_of_WCl5(OMe2)⁻_into_these_in_ωB97M-V_eV": 0.65}, {"ion pair": "e⁻ + WCl5(OMe2) → WCl5⁻ + Me2O⁺ + e⁻", "eV": {"ωB97M-V": 7.0, "PBE0-D3(BJ)": 7.05, "r²SCAN-D4": 7.13, "B2GP-PLYP-D3(BJ)": 7.45}, "agreement": "They agree on its sign, and span 0.45 eV (6% of ωB97M-V's).", "of_which_eV": {"zero-point": -0.2, "spin–orbit": 0.05}}]}], "notes": ["In ωB97M-V the lowest dissociative ionisation here is e⁻ + WCl5(OMe2) → WCl5⁺ + Me2O + 2 e⁻, at 9.67 eV. It's the lowest in the other methods too.", "In ωB97M-V the lowest dissociative attachment here is e⁻ + WCl5(OMe2) → WCl5⁻ + Me2O, at -2.73 eV. It's the lowest in the other methods too."]}, "structures": [{"species": "WCl5(OMe2)", "spin": "doublet", "⟨S²⟩_in_ωB97M-V": 0.75, "in_ωB97X-D3(BJ)": {"parts": [{"part": "W", "count": 1, "Hirshfeld_charge_e": 0.49, "Hirshfeld_spin": 0.75}, {"part": "Cl", "count": 2, "distances_Å": {"W–Cl": 2.315}, "Hirshfeld_charge_e": -0.18, "Hirshfeld_spin": 0.07}, {"part": "Cl", "count": 1, "distances_Å": {"W–Cl": 2.243}, "Hirshfeld_charge_e": -0.1, "Hirshfeld_spin": 0.08}, {"part": "Cl", "count": 2, "distances_Å": {"W–Cl": 2.28}, "Hirshfeld_charge_e": -0.12, "Hirshfeld_spin": 0.0}, {"part": "OMe2", "count": 1, "distances_Å": {"W–O": 2.22}, "Hirshfeld_charge_e": 0.23, "Hirshfeld_spin": 0.02}], "angles_degrees": {"Cl–W–Cl": [88, 90, 91, 92, 97, 98, 165, 177], "Cl–W–O": [82, 83, 87, 89, 179]}, "zero_point_energy_eV": 2.452, "atoms_Å": "W 0.000 0.000 0.000; Cl -0.132 1.395 -1.842; Cl -0.003 -1.378 1.867; Cl 2.235 -0.107 -0.160; Cl -0.488 -1.787 -1.329; Cl -0.107 1.798 1.406; C -2.996 -0.917 0.742; O -2.214 0.116 0.116; C -2.927 1.362 0.031; H -2.472 -1.867 0.599; H -3.981 -0.952 0.254; H -3.099 -0.703 1.816; H -3.876 1.185 -0.498; H -2.308 2.063 -0.535; H -3.113 1.748 1.045"}}, {"species": "WCl5(OMe2)⁺", "spin": "singlet", "spins_relaxed": ["singlet", "triplet"], "starts_relaxed": {"by the learned potential": 23, "by DFT": 3}, "in_ωB97X-D3(BJ)": {"parts": [{"part": "W", "count": 1, "Hirshfeld_charge_e": 0.63}, {"part": "Cl", "count": 4, "distances_Å": {"W–Cl": 2.251}, "Hirshfeld_charge_e": -0.01}, {"part": "Cl", "count": 1, "distances_Å": {"W–Cl": 2.182}, "Hirshfeld_charge_e": 0.09}, {"part": "OMe2", "count": 1, "distances_Å": {"W–O": 2.212}, "Hirshfeld_charge_e": 0.32}], "angles_degrees": {"Cl–W–Cl": [89, 90, 96, 167], "Cl–W–O": [83, 84, 179]}, "zero_point_energy_eV": 2.475, "atoms_Å": "W 0.000 0.000 0.000; Cl -0.233 -1.027 1.989; Cl -0.259 1.073 -1.957; Cl 2.174 -0.161 -0.103; Cl -0.044 1.975 1.078; Cl -0.444 -1.946 -1.032; C -3.062 -0.864 0.651; O -2.205 0.162 0.079; C -2.917 1.425 -0.040; H -2.551 -1.827 0.567; H -3.995 -0.886 0.073; H -3.258 -0.622 1.705; H -3.861 1.232 -0.566; H -2.301 2.114 -0.625; H -3.102 1.829 0.965"}}, {"species": "WCl5(OMe2)⁻", "spin": "triplet", "⟨S²⟩_in_ωB97M-V": 2.01, "spins_relaxed": ["singlet", "triplet"], "electronic_energies_of_other_low_spins_over_this_one_eV": {"singlet": {"ωB97M-V": 0.33, "PBE0-D3(BJ)": 0.34, "r²SCAN-D4": 0.33, "B2GP-PLYP-D3(BJ)": 0.34, "note": "This is a mixture of spins (⟨S²⟩ is 1.00 in ωB97M-V), so the pure singlet's gap may differ much. It's probably about twice as large."}}, "starts_relaxed": {"by the learned potential": 38, "by DFT": 4}, "in_ωB97X-D3(BJ)": {"parts": [{"part": "W", "count": 1, "Hirshfeld_charge_e": 0.35, "Hirshfeld_spin": 1.57}, {"part": "Cl", "count": 2, "distances_Å": {"W–Cl": 2.359}, "Hirshfeld_charge_e": -0.27, "Hirshfeld_spin": 0.06}, {"part": "Cl", "count": 2, "distances_Å": {"W–Cl": 2.404}, "Hirshfeld_charge_e": -0.34, "Hirshfeld_spin": 0.11}, {"part": "Cl", "count": 1, "distances_Å": {"W–Cl": 2.285}, "Hirshfeld_charge_e": -0.22, "Hirshfeld_spin": 0.07}, {"part": "OMe2", "count": 1, "distances_Å": {"W–O": 2.231}, "Hirshfeld_charge_e": 0.09, "Hirshfeld_spin": 0.03}], "angles_degrees": {"Cl–W–Cl": [88, 90, 93, 98, 164, 175], "Cl–W–O": [81, 83, 86, 89, 178]}, "zero_point_energy_eV": 2.424, "atoms_Å": "W 0.000 0.000 0.000; Cl -1.491 -0.489 -1.761; Cl 1.595 0.722 -1.647; Cl 1.246 1.087 1.679; Cl 0.970 -2.060 0.185; Cl -1.698 -0.532 1.611; C -0.216 3.162 -0.532; O -0.956 2.012 -0.121; C -2.367 2.173 -0.266; H -0.289 3.282 -1.625; H -0.623 4.047 -0.014; H 0.828 3.000 -0.248; H -2.679 3.069 0.296; H -2.841 1.279 0.150; H -2.622 2.276 -1.334"}}], "notes_on_the_results": {"doubts": ["ωB97M-V lies 0.36 eV outside the other functionals' range for e⁻ + WCl5(OMe2) → WCl5⁺ + Me2O + 2 e⁻ (and over 0.3 eV for the anion's vertical detachment energy, the adiabatic electron affinity, the adiabatic ionisation energy, the vertical ionisation energy and 1 more threshold), so the main value is unsure. In smaller compounds of transition metals where it did so, CCSD(T) usually lay towards the others."]}, "run_times": ["ωB97X-D3(BJ) relaxations of a neutral species, with its vibrations, and its single points in four functionals and with spin–orbit coupling, and its ions at that structure, its Hartree–Fock orbitals and its dipole in small fields, in PySCF (15 atoms): 2,617 s on 16 vCPUs (Intel Xeon).", "search over the ions' shapes, conformers and spins, with the learned potential OrbMol-v2, 4 runs (6 to 15 atoms): 30 to 84 s each on 4 vCPUs (AMD EPYC).", "ωB97X-D3(BJ) relaxations of a cation, with its vibrations, and its single points in four functionals and with spin–orbit coupling, in PySCF (15 atoms): 1,029 s on 16 vCPUs (AMD EPYC).", "ωB97X-D3(BJ) relaxations of an anion, with its vibrations, and its single points in four functionals and with spin–orbit coupling, in PySCF (15 atoms): 2,716 s on 16 vCPUs (Intel Xeon).", "search over shapes, conformers and spins, with the learned potential OrbMol-v2 (14 atoms): 97 s on 4 vCPUs (AMD EPYC).", "ωB97X-D3(BJ) relaxations of a neutral species, with its vibrations, and its single points in four functionals and with spin–orbit coupling, and its ions at that structure, its Hartree–Fock orbitals and its dipole in small fields, in PySCF, 2 runs (6 to 14 atoms): 1,777 to 2,957 s each on 8 vCPUs (AMD EPYC).", "ωB97X-D3(BJ) relaxations of a cation, with its vibrations, and its single points in four functionals and with spin–orbit coupling, in PySCF, 2 runs (6 to 14 atoms): 1,019 to 1,411 s each on 8 vCPUs (AMD EPYC).", "ωB97X-D3(BJ) relaxations of an anion, with its vibrations, and its single points in four functionals and with spin–orbit coupling, in PySCF, 2 runs (6 to 14 atoms): 2,728 to 2,929 s each on 8 vCPUs (AMD EPYC).", "ωB97X-D3(BJ) relaxations of a neutral species, with its vibrations, and its single points in four functionals and with spin–orbit coupling, and its ions at that structure, its Hartree–Fock orbitals and its dipole in small fields, in PySCF, 2 runs (1 to 9 atoms): 20 to 190 s each on 4 vCPUs (AMD EPYC).", "ωB97X-D3(BJ) relaxations of a cation, with its vibrations, and its single points in four functionals and with spin–orbit coupling, in PySCF, 2 runs (1 to 9 atoms): 14 to 198 s each on 4 vCPUs (AMD EPYC).", "ωB97X-D3(BJ) relaxations of an anion, with its vibrations, and its single points in four functionals and with spin–orbit coupling, in PySCF (1 atoms): 13 s on 4 vCPUs (AMD EPYC).", "ωB97X-D3(BJ) relaxations of an anion, in PySCF (9 atoms): 27 s on 4 vCPUs (AMD EPYC)."]}